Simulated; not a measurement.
{"formula": "KPuVBr6", "space_group": "P-31c", "property": "relaxed structure and formation energy", "method": {"name": "r²SCAN+U+rVV10 (U = 1 eV on V)", "program": "dft", "known_error": "On oxides and halides with a U in our tests, it missed measured formation enthalpies by 0.03 eV per atom and volumes by 2% on average."}, "notes": ["A learned potential took the relaxation's first steps, and DFT finished it. No distortion of lower symmetry was looked for, except any that an order of spins or orbitals brings, so the crystal may be unstable against one.", "The values with spin–orbit coupling rest on a further run, with no atom moved and the spins started along c. All the others leave it out. With Pa to Cm we haven't tested the coupling's effect on the formation energy against measurement, and it can differ much between functionals and between programs.", "The hull is built from a list of measured and predicted phases of these elements, in the same method. Most of those were relaxed by a learned potential and then loosely by DFT, which in a few left the potential's cell as it was.", "The energies of the metals with a U, and of O₂, F₂ and Cl₂, each have a shift that is fitted to measured formation enthalpies.", "The density takes Pu's mass number as 244.", "Our list of phases has no other structure of this formula, so none was compared.", "A partly filled 5f shell has several states in r²SCAN, and a calculation can end in one that is up to 0.1 eV per atom above the lowest, with another gap and another ranking of the magnetic orders.", "The moments on plutonium are the spins alone, without the orbital moment, which opposes the spin and is usually as large or larger. The real moments on plutonium, and their order, may be quite different, or they may vanish. With five 5f electrons plutonium's real moment is about 1 μB at most, and with six it is zero, so a larger spin here doesn't mean a larger real moment.", "Plutonium has no stable isotope, so this crystal is radioactive.", "With spin–orbit coupling a gap in r²SCAN+U+rVV10 is usually too narrow, so it needn't be nearer the real one than the gap without.", "r²SCAN+U+rVV10 can choose the wrong magnetic order, or give one to a crystal that really has none."], "caution": "Some of these results are doubtful; see the notes after them.", "values": {"formation_energy_eV_per_atom": -1.677, "energy_above_hull_meV_per_atom": 50, "band_gap_eV": 1.1, "gap_is_direct": true, "least_direct_gap_eV": 1.1, "density_g_per_cm3": 4.44, "volume_Å3_per_atom": 33.79, "magnetic_order": "ferromagnetic", "kind_of_order_is_decided_in_this_method": false, "net_moment_μB_per_formula_unit": 8.0, "formation_energy_with_spin_orbit_eV_per_atom": -1.662, "band_gap_with_spin_orbit_eV": 0.95, "dimensions_of_bonding": 3, "is_polar": false, "nearest_neighbours_Å": {"V–Br": 2.66, "Pu–Br": 2.88, "K–Br": 3.21}, "neighbours": {"K": "6 Br at 3.21 Å [KBr₆ octahedron]", "Pu": "6 Br at 2.88 Å [PuBr₆ octahedron, angles 80 to 95°]", "V": "6 Br at 2.66 Å [VBr₆ octahedron, angles 88 to 95°]", "Br": "1 V at 2.66 Å, 1 Pu at 2.88 Å and 1 K at 3.21 Å"}, "lowest_mixture_of_other_formulas": [{"formula": "K2PuBr5", "space_group": "Pnma", "share_of_atoms": 0.444, "formation_energy_eV_per_atom": -2.012, "structure_is_by_analogy": true}, {"formula": "VBr2", "space_group": "P-3m1", "share_of_atoms": 0.333, "formation_energy_eV_per_atom": -1.209, "structure_is_from": "the Materials Project"}, {"formula": "PuBr3", "space_group": "C2/m", "share_of_atoms": 0.222, "formation_energy_eV_per_atom": -1.936, "structure_is_from": "the Materials Project"}], "energy_above_that_mixture_meV_per_atom": 50}, "structure": {"cell": {"a": 7.132, "c": 13.805}, "sites": [["K", "2b", 0, 0, 0], ["Pu", "2c", "1/3", "2/3", 0.25], ["V", "2d", "2/3", "1/3", 0.25], ["Br", "12i", 0.0234, 0.3761, 0.636]], "relaxed_in": "r²SCAN+U+rVV10 (U = 1 eV on V)", "before_relaxation": {"source": "a calculated one from the Alexandria database", "space_group": "P-31c", "cell": {"a": 7.129, "c": 14.753}, "sites": [["K", "2b", 0, 0, 0], ["Pu", "2c", "1/3", "2/3", 0.25], ["V", "2d", "2/3", "1/3", 0.25], ["Br", "12i", 0.0295, 0.3765, 0.6438]]}}, "notes_on_the_results": {"notes": ["Through its 6 Br, Pu shares edges with 3 V. Through its 6 Br, V shares edges with 3 Pu. That count leaves out K.", "The formation energy is relative to bcc K, distorted δ-Pu (not its usual form, antiferromagnetic in r²SCAN+rVV10, unlike the real metal), V's fitted energy and solid Br₂.", "The magnetic order is undecided, since the lowest states are too close to rank with confidence.", "A distortion to a lower symmetry shifts atoms by up to 0.02 Å, which is averaged out in the structure that is given. Before that averaging, Pu has 6 Br (2 at 2.86, 2 at 2.87 and 2 at 2.89 Å).", "Occupations of the d shells' natural orbitals, out of 1 for each spin, with U = 1 eV on V: V, majority 0.99 × 2, 0.98, 0.17 × 2 and minority 0.13 × 2, 0.03 × 3.", "The band gap is direct, at M. Both edges of the gap belong to the majority spin. r²SCAN puts the filled 5f levels of plutonium too high and the empty ones too low, so the real gap may be much wider than r²SCAN's, as it was by 1.5 to 2 eV in our tests of three dioxides."]}, "run_times": {"relaxation_and_ground_state": ["The learned potential PET-OMat, first guess at the structure, which DFT may not use (18 atoms): 7 s on 4 vCPUs (Intel Xeon).", "r²SCAN+U+rVV10 single point, 23 runs (spin-polarised): from 30 s (18 atoms, 32 k-points, light settings) to 12 min (36 atoms, 45 k-points) on 16 vCPUs, summing to 72 min.", "r²SCAN+U+rVV10 single point, 2 runs (36 atoms, 45 k-points, spin-polarised): 13 to 25 min each on 32 vCPUs (Intel Xeon).", "r²SCAN+U+rVV10 relaxation, 3 runs (spin-polarised): from 4.2 min (18 atoms, 32 k-points, 11 steps) to 21 min (36 atoms, 45 k-points, 6 steps) on 16 vCPUs (Intel Xeon), summing to 40 min.", "r²SCAN+U+rVV10 single point with band energies, 3 runs (18 atoms, spin-polarised): from 2.5 min (12 k-points, bands at 15 k-points) to 8.7 min (75 k-points, bands at 13 k-points) on 16 vCPUs, summing to 17 min.", "r²SCAN+U+rVV10+SOC single point with band energies, 2 runs (18 atoms, 12 k-points): 5.6 min (bands at 15 k-points) and 35 min (with a search for the band edges over many further k-points) on 16 vCPUs (Intel Xeon).", "Together these used 66 vCPU-hours."]}}